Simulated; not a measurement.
{"formula": "YCoNi", "space_group": "Imma", "property": "altermagnetism and spin splitting", "method": {"name": "r²SCAN", "program": "dft", "known_error": "Its classing of a given order agreed with a second analysis for all 137 antiferromagnets in our tests, so it is as sure as the calculated order and structure."}, "notes": ["The remaining notes are on the crystal's structure and ground state.", "r²SCAN puts the magnetic metals Cr, Fe and Co too low in energy beside many of their compounds, so one that has been made can seem unstable, most of all where that element is among its competing phases.", "r²SCAN can give a metal moments that are too large, or that the real one lacks, and can choose the wrong order."], "caution": "The crystal's structure or ground state is in some doubt; see the notes after the results.", "structure": {"cell": {"a": 4.876, "b": 5.143, "c": 7.337}, "sites": [["Y", "4e", 0, 0.25, 0.6199], ["Co", "4c", 0.25, 0.25, 0.25], ["Ni", "4a", 0, 0, 0]], "relaxed_in": "r²SCAN", "starting_structure": "a calculated one from the Materials Project"}, "values": {"is_altermagnet": false, "largest_spin_moment_within_a_sphere_μB": 1.56}, "ground_state": {"method": "r²SCAN", "program": "dft", "energy_above_hull_meV_per_atom": 60, "magnetic_order": "antiferromagnetic"}, "notes_on_the_results": {"notes": ["In the calculated order, spins are parallel out to 2.44 Å, and opposed in half of the Co–Co pairs at 4.48 Å and in none at 4.88 Å. The real crystal's pattern can be another.", "It isn't an altermagnet, since a translation takes one spin's atoms to the other's, which makes the two spins' bands the same at every k-point. None of the orders that were searched is one.", "The remaining notes are on the crystal's structure and ground state.", "In its magnetic order, a distortion strains the crystal by up to 1.1% and shifts atoms by up to 0.02 Å, which is averaged out in the structure that is given."]}}